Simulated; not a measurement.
{"formula": "Pd3Au2Sn2", "space_group": "C2/m", "property": "band gap", "method": {"name": "HSE06, without phonons or spin–orbit coupling", "program": "dft", "known_error": "In our tests HSE06 closed several narrow gaps, of up to 0.3 eV, and an optical one of 0.75 eV. A zero can also be false where the real crystal has a lower symmetry."}, "values": {"band_gap_eV": 0.0, "band_gap_with_spin_orbit_eV": null}, "structure": {"cell": {"a": 8.898, "b": 4.14, "c": 6.762, "beta": 100.1}, "sites": [["Pd", "2a", 0, 0, 0], ["Pd", "4i", 0.279, 0, 0.8427], ["Au", "4i", 0.1378, 0, 0.4172], ["Sn", "4i", 0.4188, 0, 0.2395]], "relaxed_in": "r²SCAN", "starting_structure": "a calculated one from the Alexandria database"}, "ground_state": {"method": "r²SCAN", "program": "dft", "energy_above_hull_meV_per_atom": 67, "band_gap_eV": 0.0, "band_gap_with_spin_orbit_eV": 0.0, "magnetic_order": "none"}, "notes_on_the_results": {"notes": ["HSE06 with spin–orbit coupling wasn't run, since so plain a metal would have no gap with it either."]}, "run_times": {"this_property": ["HSE06 single point with band energies (7 atoms, 162 k-points, bands at 10 k-points): 25 s on 16 vCPUs (AMD EPYC)."]}}